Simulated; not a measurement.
{"formula": "K3CaHP2O8", "space_group": "C2/m", "property": "infrared spectrum", "method": {"name": "r²SCAN, from the harmonic vibrations at Γ and the Born charges", "program": "dft", "known_error": "In our tests of r²SCAN on 200 measured infrared and Raman lines of 41 crystals, half of the frequencies were within 1.6% and nine in ten within 7%, soft ones worst, but no intensity was compared with a measurement."}, "notes": ["By symmetry, the optical modes are 11Ag + 7Bg, seen in Raman spectra alone; and 9Au + 15Bu, seen in infrared spectra alone.", "Only a few kinds of bond are examined in naming a mode's motion, so it may also stretch others.", "The lines are at their harmonic, transverse frequencies, and a negative one is imaginary. Stability away from Γ wasn't calculated. Intensities are areas, averaged over directions and for a mole of the formula as it's written. A relative one has the largest as 100, and is null where symmetry forbids the line. Brackets give the direction of the field that is absorbed. Only the main shares of the kinetic energy are given.", "The remaining notes are on the crystal's structure and ground state.", "The gap in r²SCAN is typically 20 to 30% too narrow, by our tests."], "caution": "Some of these results are doubtful; see the notes after them.", "values": {"infrared_active_lines": 24, "strongest_line_cm-1": null, "as_calculated_for_the_unstable_structure": {"strongest_line_cm-1": null, "its_intensity_km_per_mol": null, "total_intensity_km_per_mol": 14823, "highest_polar_longitudinal_frequency_cm-1": 1536, "lines": [{"frequency_cm-1": -577, "symmetry": "Bu (⊥ b)", "relative_intensity": 100, "raman_active": false, "kinetic_energy": "H 69%, P 17%", "motion": "stretches O–H antisymmetrically"}, {"frequency_cm-1": 72, "symmetry": "Bg", "relative_intensity": null, "raman_active": true, "kinetic_energy": "O 84%", "motion": "turns HP₂O₈ groups"}, {"frequency_cm-1": 82, "symmetry": "Bu (⊥ b)", "relative_intensity": 0, "raman_active": false, "kinetic_energy": "K 82%"}, {"frequency_cm-1": 94, "symmetry": "Au (∥ b)", "relative_intensity": 0, "raman_active": false, "kinetic_energy": "K 64%, O 32%"}, {"frequency_cm-1": 97, "symmetry": "Ag", "relative_intensity": null, "raman_active": true, "kinetic_energy": "O 56%, K 31%"}, {"frequency_cm-1": 111, "symmetry": "Au (∥ b)", "relative_intensity": 0, "raman_active": false, "kinetic_energy": "O 70%, K 28%", "motion": "bends HP₂O₈ groups"}, {"frequency_cm-1": 114, "symmetry": "Bu (⊥ b)", "relative_intensity": 0, "raman_active": false, "kinetic_energy": "K 73%, O 22%"}, {"frequency_cm-1": 121, "symmetry": "Bg", "relative_intensity": null, "raman_active": true, "kinetic_energy": "O 73%, K 18%", "motion": "bends HP₂O₈ groups"}, {"frequency_cm-1": 132, "symmetry": "Ag", "relative_intensity": null, "raman_active": true, "kinetic_energy": "K 92%"}, {"frequency_cm-1": 139, "symmetry": "Bg", "relative_intensity": null, "raman_active": true, "kinetic_energy": "O 76%, K 21%", "motion": "turns HP₂O₈ groups"}, {"frequency_cm-1": 140, "symmetry": "Bu (⊥ b)", "relative_intensity": 2, "raman_active": false, "kinetic_energy": "K 55%, O 39%"}, {"frequency_cm-1": 153, "symmetry": "Au (∥ b)", "relative_intensity": 0, "raman_active": false, "kinetic_energy": "O 86%", "motion": "bends HP₂O₈ groups"}, {"frequency_cm-1": 160, "symmetry": "Bu (⊥ b)", "relative_intensity": 1, "raman_active": false, "kinetic_energy": "K 50%, O 44%"}, {"frequency_cm-1": 163, "symmetry": "Au (∥ b)", "relative_intensity": 2, "raman_active": false, "kinetic_energy": "K 60%, O 33%"}, {"frequency_cm-1": 166, "symmetry": "Bg", "relative_intensity": null, "raman_active": true, "kinetic_energy": "K 49%, O 38%"}, {"frequency_cm-1": 169, "symmetry": "Ag", "relative_intensity": null, "raman_active": true, "kinetic_energy": "K 68%, O 27%"}, {"frequency_cm-1": 172, "symmetry": "Bu (⊥ b)", "relative_intensity": 2, "raman_active": false, "kinetic_energy": "K 65%, O 26%"}, {"frequency_cm-1": 201, "symmetry": "Ag", "relative_intensity": null, "raman_active": true, "kinetic_energy": "O 62%, P 30%"}, {"frequency_cm-1": 242, "symmetry": "Bu (⊥ b)", "relative_intensity": 5, "raman_active": false, "kinetic_energy": "Ca 82%, O 15%"}, {"frequency_cm-1": 253, "symmetry": "Au (∥ b)", "relative_intensity": 5, "raman_active": false, "kinetic_energy": "Ca 82%, O 15%"}, {"frequency_cm-1": 293, "symmetry": "Bu (⊥ b)", "relative_intensity": 2, "raman_active": false, "kinetic_energy": "Ca 78%"}, {"frequency_cm-1": 334, "symmetry": "Ag", "relative_intensity": null, "raman_active": true, "kinetic_energy": "O 87%", "motion": "bends HP₂O₈ groups"}, {"frequency_cm-1": 387, "symmetry": "Au (∥ b)", "relative_intensity": 0, "raman_active": false, "kinetic_energy": "O 98%", "motion": "bends HP₂O₈ groups"}, {"frequency_cm-1": 399, "symmetry": "Bu (⊥ b)", "relative_intensity": 0, "raman_active": false, "kinetic_energy": "O 98%", "motion": "bends HP₂O₈ groups"}, {"frequency_cm-1": 400, "symmetry": "Bg", "relative_intensity": null, "raman_active": true, "kinetic_energy": "O 100%", "motion": "bends HP₂O₈ groups"}, {"frequency_cm-1": 489, "symmetry": "Ag", "relative_intensity": null, "raman_active": true, "kinetic_energy": "O 85%, P 15%", "motion": "bends HP₂O₈ groups"}, {"frequency_cm-1": 547, "symmetry": "Bu (⊥ b)", "relative_intensity": 0, "raman_active": false, "kinetic_energy": "O 71%, P 25%", "motion": "bends HP₂O₈ groups"}, {"frequency_cm-1": 558, "symmetry": "Au (∥ b)", "relative_intensity": 1, "raman_active": false, "kinetic_energy": "O 68%, P 29%", "motion": "bends HP₂O₈ groups"}, {"frequency_cm-1": 560, "symmetry": "Bg", "relative_intensity": null, "raman_active": true, "kinetic_energy": "O 71%, P 28%", "motion": "bends HP₂O₈ groups"}, {"frequency_cm-1": 565, "symmetry": "Ag", "relative_intensity": null, "raman_active": true, "kinetic_energy": "O 76%, P 23%", "motion": "bends HP₂O₈ groups"}, {"frequency_cm-1": 604, "symmetry": "Bu (⊥ b)", "relative_intensity": 7, "raman_active": false, "kinetic_energy": "O 84%", "motion": "bends HP₂O₈ groups"}, {"frequency_cm-1": 675, "symmetry": "Ag", "relative_intensity": null, "raman_active": true, "kinetic_energy": "O 86%", "motion": "stretches O–H symmetrically"}, {"frequency_cm-1": 934, "symmetry": "Bu (⊥ b)", "relative_intensity": 0, "raman_active": false, "kinetic_energy": "O 92%", "motion": "stretches P–O"}, {"frequency_cm-1": 960, "symmetry": "Ag", "relative_intensity": null, "raman_active": true, "kinetic_energy": "O 97%", "motion": "stretches P–O"}, {"frequency_cm-1": 1030, "symmetry": "Bg", "relative_intensity": null, "raman_active": true, "kinetic_energy": "O 57%, P 43%", "motion": "stretches P–O antisymmetrically"}, {"frequency_cm-1": 1034, "symmetry": "Au (∥ b)", "relative_intensity": 23, "raman_active": false, "kinetic_energy": "O 57%, P 43%", "motion": "stretches P–O antisymmetrically"}, {"frequency_cm-1": 1054, "symmetry": "Ag", "relative_intensity": null, "raman_active": true, "kinetic_energy": "O 60%, P 40%", "motion": "stretches P–O"}, {"frequency_cm-1": 1056, "symmetry": "Bu (⊥ b)", "relative_intensity": 27, "raman_active": false, "kinetic_energy": "O 56%, P 43%", "motion": "stretches P–O antisymmetrically"}, {"frequency_cm-1": 1060, "symmetry": "Ag", "relative_intensity": null, "raman_active": true, "kinetic_energy": "O 60%, P 40%", "motion": "stretches P–O"}, {"frequency_cm-1": 1131, "symmetry": "Bu (⊥ b)", "relative_intensity": 6, "raman_active": false, "kinetic_energy": "O 43%, P 36%, H 22%", "motion": "stretches P–O symmetrically"}, {"frequency_cm-1": 1254, "symmetry": "Au (∥ b)", "relative_intensity": 2, "raman_active": false, "kinetic_energy": "H 97%", "motion": "bends HP₂O₈ groups"}, {"frequency_cm-1": 1530, "symmetry": "Bu (⊥ b)", "relative_intensity": 2, "raman_active": false, "kinetic_energy": "H 96%", "motion": "bends HP₂O₈ groups"}]}}, "structure": {"cell": {"a": 9.881, "b": 5.725, "c": 7.398, "beta": 94.57}, "sites": [["K", "2a", 0, 0, 0], ["K", "4i", 0.331, 0, 0.3125], ["Ca", "2c", 0, 0, 0.5], ["H", "2b", 0, 0.5, 0], ["P", "4i", 0.3396, 0, 0.7529], ["O", "4i", 0.1847, 0, 0.7204], ["O", "4i", 0.3789, 0, 0.9627], ["O", "8j", 0.099, 0.2801, 0.3281]], "relaxed_in": "r²SCAN", "starting_structure": "a calculated one from the Materials Project"}, "ground_state": {"method": "r²SCAN", "program": "dft", "energy_above_hull_meV_per_atom": 0, "magnetic_order": "none"}, "notes_on_the_results": {"notes": ["The mode at 577i cm⁻¹ would give the strongest line if its frequency were real. No line or strength counts as a value, since the structure is unstable.", "The Born charges, as means over directions and each element's atoms, are 1.17 for K, 2.59 for Ca, 1.02 for H, 3.33 for P and −1.72 for O. A line's dipole needn't follow from the mean Born charges, since their principal values run from 0.18 to 2.60 for H and from −2.85 to −1.00 for O.", "An imaginary frequency means that in r²SCAN the crystal would distort along that vibration. Moving the atoms along the vibration at 577i cm⁻¹ would lower the space group to Cm.", "A proton lies in a short hydrogen bond, which harmonic vibrations describe poorly."]}, "run_times": {"this_property": ["r²SCAN DFPT Γ-point phonons, permittivity and Born charges with their ground state (15 atoms, 48 k-points, further k-points of its own for the field's response): 26 s on 16 vCPUs (Intel Xeon)."]}}